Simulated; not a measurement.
{"step": "SiH2Cl2* → SiHCl2* + H*", "face": "C49-TiSi₂(021)", "about": "Part of a network of reactions for the thermal atomic layer deposition of TiSi2 on itself. The slab was cut from the crystal at rev-vdW-DF2's lattice (a = 3.537, b = 13.585, c = 3.572 Å), and is 8.6 Å thick, with its lowest 56% of atoms held and Si outermost. In rev-vdW-DF2 it had the lowest surface energy, by only 0.1%, of 34 endings of 9 low-index faces that aren't polar, each in its smallest cell, at chemical potentials midway between those of the film's equilibria with its two neighbouring solids. In rev-vdW-DF2's tests of this slab with Cl, CO and an adatom, a finer k-mesh than the energies' moved an energy of adsorption by up to 0.010 eV (0.7%), a wider cell (where the site was the same) by 0.01 eV (0.8%), and more held layers by 0.04 eV (3.3%), where the percentages are of those energies' mean size. By rev-vdW-DF2's static energies this ending would take up more Si even at the film's Si-poor limit, so a lone fragment here binds to a face that would probably be partly covered. The solid TiSi2 of a cycle's reactions is the usual form, against which this one's static energy is -0.015 eV an atom in rev-vdW-DF2. The film is taken to be this form of the crystal, though it may grow in another, or be amorphous.", "method": "Plane-wave PAW DFT in our DFT code. rev-vdW-DF2 made the structures and vibrations, from starts that learned potentials proposed, and r²SCAN+rVV10, optB88-vdW and RPBE are single points on those structures. optB88-vdW is close kin to rev-vdW-DF2, so their agreement shows little, and RPBE has no dispersion, so it binds large fragments too weakly. A star marks what is adsorbed. Each fragment is alone in its cell on a clean face, where a film that grows is crowded and rough. Energies are electronic, with no zero-point energy unless they say so. The slab is Ti30Si60, with its lowest 50 atoms held, in a cell of 1.36 nm² by 25 Å, with a dipole correction. Its k-mesh is 2×2 shifted for structures and 3×3 for energies, which are extrapolated from a Gaussian smearing of 0.2 eV. Each energy had a search for lower electronic states. rev-vdW-DF2's also tested for a magnet, and the other methods have spin only where it found one. Wavenumbers are with the slab held still, so by the reduced mass the stretch of a bond to one of its atoms is too low, by up to about half where that atom is much the lighter. Reactants and products are each at their lowest found, and apart, from runs that aren't among those timed here. For a metal complex that any cycle doses, a whole silane, H2, O2, O3 and N2O, that is only among the forms in which it lands from the gas. Free molecules and solids were relaxed in rev-vdW-DF2 too, in cells and meshes of their own, and each method has one cutoff for them and the slab. Atoms count as bonded within 1.22 times the sum of their covalent radii plus 0.1 Å, and hollows of different stacking aren't told apart.", "search": "The learned potential PET-MAD began 18 scans and 40 guesses with the bonds half made, and refined the lowest, which it also tried at 24 other places. Another learned potential climbed from 32 copies of the lowest tops. DFT tried 3 of the lowest paths, and a lower one may exist. Moves between sites and conformers are taken to be faster than the step. One calculator jumped between all these structures, which is the likely cause of any warning on its trajectory's energy.", "known_errors": ["Against 15 barriers of small molecules on Ru, Rh, Ir and NiAl, derived from measurements (three are those of functionals that match molecular beams, one of them RPBE), the mean absolute error was 0.41 eV (46% of the mean size) in rev-vdW-DF2, 0.50 (55%) in r²SCAN+rVV10, 0.35 (39%) in optB88-vdW and 0.16 (18%) in RPBE. On average rev-vdW-DF2 put the 7 from the gas 0.56 eV (77%) too low, the 5 splittings on the surface 0.29 eV (31%) too low and the 3 recombinations 0.28 eV (22%) too high. In rev-vdW-DF2, 29 differences between them of over 0.2 eV (0.87 on average) were 58% off, and 86% had the right sign. So rev-vdW-DF2 missed our pass mark (0.2 eV and 25%, with differences under 50% off and 85% right in sign). RPBE met it. Trends between faces are barely tested. No measured case had a halogen, a precursor or a large ligand, or was on Mo or a silicide.", "A random 162 steps were searched again on PET-MAD alone, about three times as hard and from another seed. In rev-vdW-DF2 its top was over 0.1 eV lower (about 14% of a typical barrier) in 24, and that much higher in 11. Only 10 of the lower ones were converged saddles that lead to the products, and those were at most 0.5 eV lower.", "As a test of the program alone, VASP made r²SCAN+rVV10 single points on the same structures for 1099 steps of smaller fragments without spin. Its barriers differed from our DFT code's by a mean 0.004 eV (0.6% of their mean size), and by at most 0.03."], "outcome": "In DFT a rough band between a minimum of the reactants and one of the products showed no saddle above both, so the top is the highest minimum on it.", "top_above_the_reactants_eV": {"rev-vdW-DF2": 0.04, "r²SCAN+rVV10": 0.05, "optB88-vdW": 0.09, "RPBE": 0.23, "range": "0.19 eV, 185% of their mean size (0.05 eV without RPBE)"}, "top_above_the_free_molecule_eV": {"rev-vdW-DF2": -0.29, "r²SCAN+rVV10": -0.28, "optB88-vdW": -0.32, "RPBE": 0.39, "range": "0.71 eV, 222% of their mean size (0.04 eV without RPBE)", "signs": "differ, but only by RPBE's"}, "reaction_energy_eV": {"rev-vdW-DF2": -1.03, "r²SCAN+rVV10": -1.17, "optB88-vdW": -0.89, "RPBE": -0.62, "range": "0.55 eV, 59% of their mean size (0.28 eV without RPBE)", "signs": "agree"}, "rates": {"about": "By transition-state theory, at kT/h over the highest in free energy of the top and the two sides, with no tunnelling, diffusion or count of equivalent paths. Where two fragments meet, a constant is per site, and is to be multiplied by both coverages. The adsorbate's atoms vibrate harmonically on a rigid slab, with imaginary modes and those under 50 cm⁻¹ raised to that, which understates the entropy of what is loosely bound.", "°C": [200, 300, 400], "forward": {"rev-vdW-DF2_zero_point_change_to_the_top_eV": -0.01, "rev-vdW-DF2_prefactor_over_the_top_at_300_°C_per_s": "3.5e+12", "log10_rate_constant_per_s": {"rev-vdW-DF2": [12.2, 12.4, 12.4], "r²SCAN+rVV10": [12.1, 12.2, 12.3], "optB88-vdW": [11.7, 11.9, 12.0], "RPBE": [10.2, 10.6, 11.0], "range": [2.0, 1.8, 1.4], "range_without_RPBE": [0.5, 0.5, 0.4]}}, "backward": {"rev-vdW-DF2_zero_point_change_to_the_top_eV": 0.03, "rev-vdW-DF2_prefactor_over_the_top_at_300_°C_per_s": "6.4e+13", "log10_rate_constant_per_s": {"rev-vdW-DF2": [2.1, 4.2, 5.7], "r²SCAN+rVV10": [0.4, 2.8, 4.5], "optB88-vdW": [2.9, 4.9, 6.3], "RPBE": [4.3, 6.1, 7.3], "range": [3.9, 3.3, 2.8], "range_without_RPBE": [2.5, 2.1, 1.8]}}, "from_the_gas": {"about": "Of an ideal gas that is trapped at every collision, and then either leaves or takes this step, on 15 sites a nm².", "collisions_per_site_and_s_at_10_Pa": [8000.0, 7300.0, 6700.0], "log10_chance_per_collision": {"rev-vdW-DF2": [-0.6, -0.9, -1.0], "r²SCAN+rVV10": [-0.7, -0.9, -1.1], "optB88-vdW": [-0.4, -0.6, -0.8], "RPBE": [-7.8, -6.8, -6.1], "range": [7.4, 6.2, 5.3], "range_without_RPBE": [0.3, 0.3, 0.3]}}}, "in_rev-vdW-DF2": {"apart": {"SiH2Cl2*": "no bond to the slab", "SiHCl2*": "Si to 1 Si and 1 Ti; H to 1 Ti", "H*": "H to 1 Si"}, "along_the_path": {"before": {"eV_against_the_top_on_the_structures_mesh": 0.0, "parting_Si2–H4_Å": 1.52, "bonded": "H to 1 Ti"}, "top": {"eV_against_the_top_on_the_structures_mesh": 0.0, "parting_Si2–H4_Å": 1.52, "bonded": "H to 1 Ti"}, "after": {"eV_against_the_top_on_the_structures_mesh": -0.17, "parting_Si2–H4_Å": 2.08, "bonded": "Si to 2 Si and 1 Ti; H to 1 Si and 1 Ti"}}, "at_the_top": {"bonds_to_the_slab_Å": {"H4–Ti(s)": [1.98]}, "own_bonds_Å": {"Cl1–Si2": 2.05, "Si2–H3": 1.48, "Si2–H4": 1.52, "Si2–Cl5": 2.05}, "bader_charge_e": -0.11, "bader_charges_e": {"Cl1": -0.74, "Si2": 2.68, "H3": -0.63, "H4": -0.68, "Cl5": -0.74}, "work_function_eV": {"clean": 4.95, "with_it": 4.96}, "d_band_centre_of_the_bonded_atoms_when_clean_eV": 1.01, "largest_move_of_a_slab_atom_Å": 0.15, "wavenumbers_cm-1": "20 29 33 38 79 169 205 478 552 635 693 722 821 1944 2206", "structure_Å": "Cl1 0.00 0.00 3.20; Si2 1.79 -0.50 2.33; H3 2.76 0.62 2.49; H4 1.37 -0.98 0.94; Cl5 2.54 -2.20 3.19; Ti(s) 1.75 -0.55 -0.95"}}, "notes": ["SiH2Cl2* is taken as it lands from the gas, with no full bond from its Si to the slab. A form with one may be much lower, and may be the one in which it lands on another face.", "Another path has a saddle in rev-vdW-DF2, at +0.22 eV from this top.", "In RPBE the reactant lies above the free molecule at this structure, so that method's rates here mean little."], "run_times": ["a search for a fragment's poses with the learned potential PET-MAD (95 atoms): 527 s on 16 vCPUs (AMD EPYC).", "a search for a step's saddles with the learned potential PET-MAD (95 atoms): 802 s on 16 vCPUs (AMD EPYC).", "rev-vdW-DF2 search for a saddle and its ends in our DFT code, with the learned potential PET-MAD choosing the steps, 2 runs (95 atoms): 577 to 2,107 s each on 16 vCPUs (Intel Xeon).", "rev-vdW-DF2 relaxation of a slab in our DFT code (90 atoms): 52 s on 16 vCPUs (Intel Xeon).", "rev-vdW-DF2 single point on a slab in our DFT code, with a search for lower electronic states, 3 runs (90 to 95 atoms): 31 to 517 s each on 16 vCPUs (AMD EPYC, Intel Xeon).", "r²SCAN+rVV10 single point on a slab in our DFT code, with a search for lower electronic states, 2 runs (90 to 95 atoms): 119 to 148 s each on 16 vCPUs (AMD EPYC).", "optB88-vdW single point on a slab in our DFT code, with a search for lower electronic states, 2 runs (90 to 95 atoms): 33 to 130 s each on 16 vCPUs (AMD EPYC, Intel Xeon).", "RPBE single point on a slab in our DFT code, with a search for lower electronic states, 2 runs (90 to 95 atoms): 44 to 48 s each on 16 vCPUs (AMD EPYC, Intel Xeon).", "searches for saddles and their ends with a learned potential, and not DFT (95 atoms): 14 s on one shared H100.", "rev-vdW-DF2 force constants of an adsorbate by finite differences in our DFT code (95 atoms): 352 s on 16 vCPUs (AMD EPYC)."]}